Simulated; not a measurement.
{"formula": "C20H34N4O18U2", "space_group": "P-1", "property": "relaxed structure and formation energy", "method": {"name": "r²SCAN+rVV10", "program": "dft", "known_error": "On molecular and organic crystals with hydrogen in our tests, none with a Hubbard U, it put 14 formation energies 0.1 eV per atom below their measured enthalpies, and made volumes 5% too small, on average."}, "notes": ["The values with spin–orbit coupling rest on a further run, with no atom moved. All the others leave it out. With Pa to Cm we haven't tested the coupling's effect on the formation energy against measurement, and it can differ much between functionals and between programs.", "The hull is built from a list of measured and predicted phases of these elements, in the same method. Most of those were relaxed by a learned potential and then loosely by DFT, which in a few left the potential's cell as it was.", "In our tests the cohesive energies of Th to Cm missed by up to 1 eV per atom.", "The formation energy leaves out zero-point energy, which matters with so much hydrogen, and in our tests those of compounds rich in N–H bonds lay 0.06 to 0.19 eV per atom below their measured enthalpies.", "An organic compound can lie far above the hull and still keep, since its bonds change only over high barriers.", "The groups are judged by their atoms' distances, and leave out bonds to metals.", "A label such as N1 counts that element's sites, in the structure's order.", "The formation energy is relative to N₂ molecules, H₂ molecules, α-U, graphite and O₂ molecules.", "Our list of phases has no other structure of this formula, so none was compared.", "Uranium has no stable isotope, so this crystal is radioactive.", "The gap in r²SCAN+rVV10 is typically 20 to 30% too narrow, by our tests.", "With spin–orbit coupling a gap in r²SCAN+rVV10 is usually too narrow, so it needn't be nearer the real one than the gap without."], "caution": "Some of these results are doubtful; see the notes after them.", "structure": {"cell": {"a": 8.542, "b": 8.451, "c": 10.515, "alpha": 72.65, "beta": 77.18, "gamma": 81.11}, "sites": [["N", "2i", 0.071, 0.1543, 0.1467], ["N", "2i", 0.2129, 0.0063, 0.7588], ["H", "2i", 0.0245, 0.1177, 0.3583], ["H", "2i", 0.0536, 0.2404, 0.8801], ["H", "2i", 0.0757, 0.6244, 0.8264], ["H", "2i", 0.0697, 0.6405, 0.5015], ["H", "2i", 0.1015, 0.0642, 0.7388], ["H", "2i", 0.1059, 0.7017, 0.9569], ["H", "2i", 0.1508, 0.9408, 0.972], ["H", "2i", 0.1961, 0.3599, 0.0224], ["H", "2i", 0.2009, 0.2111, 0.2768], ["H", "2i", 0.2137, 0.8387, 0.6504], ["H", "2i", 0.2527, 0.2893, 0.8164], ["H", "2i", 0.2308, 0.7117, 0.4921], ["H", "2i", 0.3122, 0.1658, 0.0552], ["H", "2i", 0.3354, 0.7679, 0.7746], ["H", "2i", 0.3522, -0.0143, 0.905], ["H", "2i", 0.4037, 0.165, 0.6789], ["H", "2i", 0.4146, 0.0062, 0.5994], ["U", "2i", 0.3164, 0.5627, 0.2821], ["C", "2i", 0.0809, 0.7396, 0.8539], ["C", "2i", 0.1267, 0.1175, 0.2747], ["C", "2i", 0.1774, 0.2042, 0.8977], ["C", "2i", 0.1952, 0.2263, 0.0321], ["C", "2i", 0.2186, 0.9476, 0.3166], ["C", "2i", 0.2182, 0.8294, 0.755], ["C", "2i", 0.2274, 0.0257, 0.8926], ["C", "2i", 0.2452, 0.2185, 0.5378], ["C", "2i", 0.3326, 0.0962, 0.6435], ["C", "2i", 0.4871, 0.5932, 0.9656], ["O", "2i", 0.0957, 0.2322, 0.5608], ["O", "2i", 0.1293, 0.5285, 0.2513], ["O", "2i", 0.1856, 0.6063, 0.5004], ["O", "2i", 0.2352, 0.8494, 0.2417], ["O", "2i", 0.2678, 0.911, 0.4261], ["O", "2i", 0.3383, 0.2988, 0.435], ["O", "2i", 0.408, 0.6823, 0.0385], ["O", "2i", 0.453, 0.3596, 0.1579], ["O", "2i", 0.4948, 0.4016, 0.6915]], "relaxed_in": "r²SCAN+rVV10", "before_relaxation": {"source": "a measured one from the Crystallography Open Database", "space_group": "P-1", "cell": {"a": 8.529, "b": 8.608, "c": 10.785, "alpha": 72.6, "beta": 75.27, "gamma": 79.16}, "sites": [["N", "2i", 0.0667, 0.1432, 0.1514], ["N", "2i", 0.2123, 0.0249, 0.7545], ["H", "2i", 0.0352, 0.1208, 0.3468], ["H", "2i", 0.0551, 0.2348, 0.8973], ["H", "2i", 0.0868, 0.6618, 0.8109], ["H", "2i", 0.088, 0.6402, 0.5027], ["H", "2i", 0.1118, 0.0816, 0.7403], ["H", "2i", 0.1188, 0.7181, 0.9269], ["H", "2i", 0.1631, 0.9578, 0.9573], ["H", "2i", 0.1783, 0.3365, 0.0327], ["H", "2i", 0.199, 0.1883, 0.2639], ["H", "2i", 0.222, 0.8573, 0.6526], ["H", "2i", 0.2314, 0.2842, 0.8318], ["H", "2i", 0.2373, 0.7008, 0.487], ["H", "2i", 0.296, 0.1719, 0.0497], ["H", "2i", 0.3318, 0.7955, 0.7585], ["H", "2i", 0.3406, 0.0059, 0.8954], ["H", "2i", 0.3818, 0.1862, 0.6732], ["H", "2i", 0.4178, 0.0404, 0.6067], ["U", "2i", 0.3163, 0.5562, 0.281], ["C", "2i", 0.0923, 0.7569, 0.8396], ["C", "2i", 0.1274, 0.1078, 0.2749], ["C", "2i", 0.169, 0.2068, 0.9034], ["C", "2i", 0.1874, 0.2212, 0.0364], ["C", "2i", 0.2194, 0.9369, 0.3146], ["C", "2i", 0.2265, 0.8529, 0.7426], ["C", "2i", 0.2275, 0.0352, 0.8873], ["C", "2i", 0.2467, 0.2235, 0.5309], ["C", "2i", 0.332, 0.1174, 0.6413], ["C", "2i", 0.4841, 0.5933, 0.967], ["O", "2i", 0.097, 0.2329, 0.5511], ["O", "2i", 0.1265, 0.5255, 0.2598], ["O", "2i", 0.1934, 0.599, 0.501], ["O", "2i", 0.2276, 0.8394, 0.244], ["O", "2i", 0.273, 0.9015, 0.4184], ["O", "2i", 0.3462, 0.2969, 0.4289], ["O", "2i", 0.3996, 0.6782, 0.0416], ["O", "2i", 0.4556, 0.3593, 0.1541], ["O", "2i", 0.4918, 0.4125, 0.7023]]}}, "values": {"formation_energy_eV_per_atom": -0.754, "energy_above_hull_meV_per_atom": 159, "cohesive_energy_eV_per_atom": 4.81, "band_gap_eV": 1.43, "gap_is_direct": true, "least_direct_gap_eV": 1.43, "density_g_per_cm3": 2.58, "volume_Å3_per_atom": 9.02, "magnetic_order": "none", "formation_energy_with_spin_orbit_eV_per_atom": -0.756, "band_gap_with_spin_orbit_eV": 1.24, "least_direct_gap_with_spin_orbit_eV": 1.24, "covalent_groups_of_non_metals_per_formula_unit": {"C18H30N4O8": 1, "H2O": 2, "C2O4": 1}, "dimensions_of_bonding": 2, "is_polar": false, "nearest_neighbours_Å": {"H–O": 0.99, "N–H": 1.04, "H–C": 1.09, "C–O": 1.24, "N–C": 1.46, "U–O": 1.78}, "neighbours": {"N1": "3 C at 1.46 Å", "N2": "1 H at 1.04 Å and 3 C at 1.50 Å", "H1, H2, H3, H6, H7, H8, H9, H10, H11, H13, H14, H15, H16 and H17": "1 C at 1.09 to 1.10 Å", "H4": "1 O at 0.99 Å, facing 1 O at 1.76 Å (O–H···O 154°)", "H5": "1 N at 1.04 Å, facing 1 O at 1.99 Å (N–H···O 118°)", "H12": "1 O at 1.00 Å, facing 1 O at 1.67 Å (O–H···O 157°)", "U": "7 O (2 at 1.78 and 5 at 2.34 to 2.46 Å, the nearest two 179° apart) [distorted UO₇ pentagonal bipyramid]", "C1, C2, C4, C6, C7 and C9": "2 H at 1.09 to 1.10 Å (105 to 108° apart), 1 N at 1.46 to 1.50 Å and 1 C at 1.52 Å (N–C–C 110 to 115°)", "C3": "2 H at 1.09 Å (106° apart) and 2 C at 1.52 Å (C–C–C 111°)", "C5, C8 and C10": "2 O at 1.24 to 1.28 Å (124 to 128° apart) and 1 C at 1.52 to 1.53 Å", "O1 and O5": "1 C at 1.24 to 1.25 Å", "O2 and O9": "1 U at 1.78 Å", "O3": "2 H at 0.99 and 1.00 Å (103° apart) and 1 U at 2.43 Å", "O4, O6, O7 and O8": "1 C at 1.25 to 1.28 Å and 1 U at 2.34 to 2.46 Å"}, "lowest_mixture_of_other_formulas": [{"formula": "(NH4)2CO3·H2O", "space_group": "Pnma", "share_of_atoms": 0.327, "formation_energy_eV_per_atom": -0.855, "structure_is_from": "OQMD"}, {"formula": "H2O", "space_group": "R-3", "share_of_atoms": 0.269, "formation_energy_eV_per_atom": -1.067, "structure_is_from": "the Materials Project"}, {"formula": "C", "share_of_atoms": 0.237}, {"formula": "NH3·H2O", "space_group": "Pbca", "share_of_atoms": 0.09, "formation_energy_eV_per_atom": -0.675}, {"formula": "UO2", "space_group": "Cmce", "share_of_atoms": 0.077, "formation_energy_eV_per_atom": -3.712, "structure_is_from": "our own calculations"}], "energy_above_that_mixture_meV_per_atom": 159}, "measured": ["Measured at 100 K: a = 8.529 Å, b = 8.608 Å, c = 10.785 Å, α = 72.60°, β = 75.27° and γ = 79.16° (CrystEngComm, 2010; COD 7212325). The relaxed volume is 3.0% smaller. In the measured cell, the relaxed fractional coordinates put every atom but H within 0.22 Å of its measured place, and every H within 0.34 Å. A measured place of H is often rough, above all where it was found with X-rays, which hardly see H and put it too near the atom that it is bonded to."], "notes_on_the_results": {"notes": ["DFT reaches this structure both by itself and after a learned potential has taken the relaxation's first steps. No distortion of lower symmetry was looked for, except any that an order of spins or orbitals brings, so the crystal may be unstable against one.", "The strongest bonds, judged by their lengths, form layers, and the shortest contact between those is H–H at 2.20 Å. Between atoms other than H it is C–O at 3.12 Å.", "No moments survive from a start with parallel spins.", "The band gap is direct, at the zone-boundary point k = (0.5, 0.5, 0.5). The conduction bands are as low at the zone-boundary point k = (0, 0.5, 0), to within 0.01 eV. Here k is in the reciprocal axes of the conventional cell.", "Its band edges weren't searched for again with spin–orbit coupling, so its gap with that may be too wide."]}, "run_times": {"relaxation_and_ground_state": ["The learned potential PET-OMat, first guess at the structure, which DFT may not use (78 atoms): 36 s on 4 vCPUs (AMD EPYC).", "r²SCAN+rVV10 single point, 3 runs (78 atoms): from 34 s (12 k-points) to 1.7 min (18 k-points, spin-polarised) on 16 vCPUs (AMD EPYC), summing to 3.5 min.", "r²SCAN+rVV10 relaxation, 4 runs (78 atoms): from 1.7 min (60 k-points, 2 steps) to 12 min (18 k-points, 31 steps) on 16 vCPUs (AMD EPYC), summing to 21 min.", "r²SCAN+rVV10 single point with band energies, 2 runs (78 atoms, 18 k-points): 51 s (bands at 45 k-points) and 62 s (bands at 70 k-points) on 16 vCPUs (AMD EPYC).", "r²SCAN+rVV10+SOC single point with band energies (78 atoms, 12 k-points, bands at 12 k-points): 6.5 min on 16 vCPUs (AMD EPYC).", "Together these used 8.8 vCPU-hours."]}}